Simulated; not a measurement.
{"formula": "Cs2NaPuBr6", "space_group": "Fm-3m", "property": "band gap", "method": {"name": "HSE06, without phonons or spin–orbit coupling", "program": "dft", "known_error": "We have no test on such magnets, and in our tests on four magnetic dioxides of actinides HSE06 missed the measured gap by 0.3 eV on average."}, "notes": ["Whether the gap is direct is judged in the zone of the magnetic cell, which is twice as large as the crystal's primitive cell and folds its bands.", "Spin–orbit coupling, which is left out, splits a partly filled f shell, and may change this gap markedly.", "The remaining notes are on the crystal's structure and ground state.", "A partly filled 5f shell has several states in r²SCAN, and a calculation can end in one that is up to 0.1 eV per atom above the lowest, with another gap and another ranking of the magnetic orders.", "r²SCAN puts the filled 5f levels of plutonium too high and the empty ones too low, so the real gap may be much wider than r²SCAN's, as it was by 1.5 to 2 eV in our tests of three dioxides.", "r²SCAN+rVV10 can choose the wrong magnetic order, or give one to a crystal that really has none."], "caution": "The crystal's structure or ground state is in some doubt; see the notes after the results.", "structure": {"cell": {"a": 11.345}, "sites": [["Cs", "8c", 0.25, 0.25, 0.25], ["Na", "4a", 0, 0, 0], ["Pu", "4b", 0.5, 0.5, 0.5], ["Br", "24e", 0.2497, 0, 0]], "relaxed_in": "r²SCAN+rVV10", "starting_structure": "a calculated one from the Alexandria database"}, "values": {"band_gap_eV": 3.54, "gap_type": "indirect, but nearly direct", "least_direct_gap_eV": 3.56, "band_gap_with_spin_orbit_eV": null}, "ground_state": {"method": "r²SCAN+rVV10", "program": "dft", "energy_above_hull_meV_per_atom": 0, "band_gap_eV": 1.12, "band_gap_with_spin_orbit_eV": 0.88, "magnetic_order": "antiferromagnetic", "kind_of_order_is_decided_in_this_method": false}, "notes_on_the_results": {"notes": ["HSE06 with spin–orbit coupling isn't set up here for magnets. The change that the coupling makes in r²SCAN+rVV10 would leave a gap of 3.31 eV, but what it does to this partly filled shell there needn't hold in HSE06.", "The remaining notes are on the crystal's structure and ground state.", "The ground state's moments on plutonium are the spins alone, without the orbital moments that spin–orbit coupling brings. The real moments on plutonium, and their order, may be quite different, or they may vanish.", "The magnetic order is undecided, since the states that were compared may fill their orbitals differently.", "Against the structure on which the magnetic orders were first compared, the lowest one's relaxation strains the crystal by up to 1.4%."]}, "run_times": {"this_property": ["HSE06 single point with band energies, 2 runs (20 atoms, 16 k-points, bands at 3 k-points, spin-polarised): 5.2 to 5.3 min each on 32 vCPUs (Intel Xeon).", "PBEsol+U single point, 2 runs (20 atoms, 4 k-points, spin-polarised): 14 to 21 s each on 4 vCPUs (Intel Xeon).", "PBEsol+U search for the lowest filling of the orbitals (20 atoms, 4 k-points, spin-polarised, light settings): 56 s on 4 vCPUs (Intel Xeon).", "Together these used 5.7 vCPU-hours."]}}